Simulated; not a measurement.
{"formula": "LaRh2P", "space_group": "Cmcm", "property": "optical response and colour of a metal", "method": {"name": "r²SCAN", "program": "dft", "known_error": "In our tests on 21 metals, its reflectance near 633 nm missed the measured one by 4 percentage points in the median, but by 19 to 28 in copper, TiN and AuAl₂, and in an earlier test by 38 in VN."}, "notes": ["The spectrum is that of independent particles, without local fields or spin–orbit coupling. The free electrons' damping isn't calculated, but taken as 0.1 eV. The transitions between bands are smeared by 0.1 eV, and their lifetimes, which would smooth peaks and dips, are left out.", "A reflectance is a flat surface's at normal incidence, and the colour is that of its mirror reflection in daylight. They and ε are means over polarisations. The film is free-standing and has that mean ε, and the sunlight is AM1.5G. The sphere is far smaller than the wavelength, and a value for a range is a mean over photon energy.", "r²SCAN misplaces the f levels of La, so the transitions from or to them are unreliable.", "The lowest plasmon is taken as the first energy at which ε₁ rises through zero with an ε₂ under 2, or under 5 if that zero is sharp. The strongest peak of energy loss can lie far higher. Over 8 eV ε₁ often grazes zero, so the plasmon can be many eV wide, and another zero could have counted. Its energy hasn't been tested against measurement."], "values": {"unscreened_plasma_energy_of_free_electrons_eV": 3.25, "least_unscreened_plasma_energy_over_polarisations_eV": 2.75, "polarisation_of_plasmon_and_onset": "along c", "lowest_plasmon_eV": 14.06, "interband_onset_eV": null, "reflectance_percent": {"450 nm": 48, "550 nm": 46, "633 nm": 51, "650 nm": 52}, "permittivity_at_633_nm": {"ε1": 1.9, "ε2": 17}, "interband_ε2": {"0.5 eV": 37, "0.75 eV": 34, "1 eV": 30, "1.25 eV": 24, "1.5 eV": 24, "2 eV": 16, "3 eV": 15, "5 eV": 7.9}, "colour_CIELAB": {"L*": 74, "a*": 2, "b*": -1, "C*": 2}, "sunlight_absorbed_by_an_opaque_piece_percent": 48, "daylight_through_a_10_nm_film_percent": 27, "width_of_hyperbolic_range_eV": 0.0, "absorption_of_a_small_sphere_in_water_um2_per_um3": {"400 to 700 nm": 13, "700 to 1350 nm": 5.1}, "mean_interband_ε2_from_800_to_2500_nm": 29}, "structure": {"cell": {"a": 4.014, "b": 18.321, "c": 3.981}, "sites": [["La", "4c", 0, 0.0995, 0.25], ["Rh", "4c", 0, 0.4484, 0.25], ["Rh", "4c", 0, 0.7505, 0.25], ["P", "4c", 0, 0.3222, 0.25]], "relaxed_in": "r²SCAN", "starting_structure": "a calculated one from the Open Quantum Materials Database"}, "ground_state": {"method": "r²SCAN", "program": "dft", "energy_above_hull_meV_per_atom": 0, "magnetic_order": "none"}, "notes_on_the_results": {"notes": ["The free electrons' plasma energy is 3.25 eV (2.8 along a, 3.1 along b and 3.8 along c). The plasmon is given for light polarised along c, where the crystal conducts best. That polarisation's ε₁ first rises through zero at 0.67 eV, but with an ε₂ of 29 that is too damped to count as a plasmon. The lowest zero that is sharp, or has little loss, is the plasmon at 14.06 eV.", "For light polarised along c, the ε₂ of the transitions between bands is already over 1 at 0.3 eV, the lowest energy that is looked at, so no onset is given. A clear window, in which it stays under 1 just above the plasmon, is looked for only where the plasmon lies under 5 eV.", "At 633 nm, by axis, ε is 7.7 + 18i along a, −4.4 + 18i along b and 2.4 + 16i along c. Depending on the polarisation, it reflects 47% along a, 57% along b and 47% along c, a contrast of 10 points.", "The absorption of a small sphere of it in water has no strong, clear peak between 0.5 and 5 eV, but rises to 55 μm² per μm³ by 5 eV. The sphere's plasmon needs ε₁ near −3.5 and a small ε₂.", "From 4.17 eV to 5.67 eV, ε₁ is negative for one polarisation and positive for another, and that is the widest of several such stretches. But to count as hyperbolic it has to be larger in size than ε₂ in both, and no such range is 0.05 eV wide. Within that stretch it comes nearest at 4.84 eV, where ε is −0.64 + 10i along a, 1.1 + 6.4i along b and −1.3 + 8.1i along c."]}, "run_times": {"this_property": ["r²SCAN single point with independent-particle optics (8 atoms, 432 k-points, 88 empty bands, k·p interpolation between the k-points): 40 min on 4 vCPUs (AMD EPYC)."]}}